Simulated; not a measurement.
{"fragment": "Al(CH3CH(CH3)O)(C2H5)", "formula": "AlC5H12O", "face": "Al₃Ti(110)", "about": "Part of a network of reactions for the thermal atomic layer deposition of Al3Ti on itself. The slab was cut from the crystal at rev-vdW-DF2's lattice (a = 3.833, c = 8.610 Å), and is 8.1 Å thick, with its lowest 57% of atoms held and Al outermost. In rev-vdW-DF2 it had the lowest surface energy of 23 endings of 9 low-index faces that aren't polar, each in its smallest cell, at chemical potentials midway between those of the film's equilibria with its two neighbouring solids. In rev-vdW-DF2's tests of this slab with Cl, CO and an adatom, a finer k-mesh than the energies' moved an energy of adsorption by up to 0.03 eV (1.9%), a wider cell (where the site was the same) by 0.007 eV (0.5%), and more held layers by 0.07 eV (4.5%), where the percentages are of those energies' mean size.", "method": "Plane-wave PAW DFT. rev-vdW-DF2 made the structures and vibrations, from starts that learned potentials proposed, and r²SCAN+rVV10, optB88-vdW and RPBE are single points on those structures. optB88-vdW is close kin to rev-vdW-DF2, so their agreement shows little, and RPBE has no dispersion, so it binds large fragments too weakly. A star marks what is adsorbed. Each fragment is alone in its cell on a clean face, where a film that grows is crowded and rough. Energies are electronic, with no zero-point energy unless they say so. The slab is Al66Ti18, with its lowest 48 atoms held, in a cell of 1.40 nm² by 25 Å, with a dipole correction. Its k-mesh is 2×2 shifted for structures and 3×3 shifted for energies, which are extrapolated from a Gaussian smearing of 0.2 eV. Each energy had a search for lower electronic states. rev-vdW-DF2's also tested for a magnet, and the other methods have spin only where it found one. Free molecules and solids were relaxed in rev-vdW-DF2 too, in cells and meshes of their own, and each method has one cutoff for them and the slab. Atoms count as bonded within 1.22 times the sum of their covalent radii plus 0.1 Å, and hollows of different stacking aren't told apart. Wavenumbers are with the slab held still, so by the reduced mass the stretch of a bond to one of its atoms is too low, by up to about half where that atom is much the lighter.", "search": "The learned potential PET-MAD relaxed 112 starts, which were made by docking it at random sites. It then tried 96 changes to the lowest. Another learned potential relaxed 144 more starts. DFT relaxed 5 of the proposed structures.", "known_errors": ["Against 9 binding energies of H, O and small molecules on Ru, Rh and Ir, derived from measurements, the mean absolute error was 0.33 eV (29% of the mean size) in rev-vdW-DF2, 0.49 (43%) in r²SCAN+rVV10, 0.33 (29%) in optB88-vdW and 0.29 (25%) in RPBE. In rev-vdW-DF2, all of them were too strong. RPBE's error is mostly that of NH₃ and two alkanes, which it binds too weakly or not at all. In rev-vdW-DF2, 7 differences between them of over 0.2 eV (0.61 on average) were 25% off, and 100% had the right sign. So rev-vdW-DF2 missed our pass mark (0.2 eV and 25%, with differences under 50% off and 85% right in sign). Trends between faces are barely tested. No measured case had a halogen, a precursor or a large ligand, or was on Mo or a compound.", "In all 26 whole reactions that were checked against tabulated enthalpies (of metal halides, carbonyls and RuO₄), all four methods put the way from the gaseous precursor to the film too far uphill, by a mean 1.6 to 1.9 eV a molecule (47% to 57% of the mean size). Their spread doesn't show this error, and how it's shared among the steps is unknown.", "A random 75 early fragments were searched again, about three times as hard and from another seed. In rev-vdW-DF2 that found a state over 0.1 eV lower (3% of a mean formation energy) in 6 of them, by at most 0.8 eV. The larger ones among them had had about 50 to 65 starts on PET-MAD, where later ones have 112."], "first_starts_that_became_something_else_on_PET-MAD": {"Al(CH3CH(CH3)O)* + C2H5*": 3, "Al(C2H5)* + CH3CH(CH3)O*": 1}, "formation_energy_eV": {"reaction": "Al(solid) + 5 CH4(g) + H2O(g) → Al(CH3CH(CH3)O)(C2H5)* + 5 H2(g)", "rev-vdW-DF2": 0.92, "r²SCAN+rVV10": 1.2, "optB88-vdW": 0.66, "RPBE": 2.66, "range": "2.00 eV, 147% of their mean size (0.54 eV without RPBE)", "signs": "agree"}, "in_rev-vdW-DF2": {"bonded": "Al to 4 Al and 1 Ti; O to 1 Al", "bonds_to_the_slab_Å": {"Al1–Ti(s)": [2.71], "Al1–Al(s)": [2.82, 2.88, 3.01, 3.1], "O19–Al(s)": [1.88]}, "own_bonds_Å": {"Al1–C2": 1.99, "C2–C5": 1.54, "C9–C13": 1.52, "C13–C15": 1.52, "Al1–O19": 1.88, "C13–O19": 1.46}, "bader_charge_e": -0.48, "bader_charges_e": {"Al1": 1.22, "C2": -0.65, "C5": 0.03, "C9": 0.01, "C13": 0.45, "C15": 0.03, "O19": -1.46}, "work_function_eV": {"clean": 4.3, "with_it": 3.85}, "d_band_centre_of_the_bonded_atoms_when_clean_eV": 1.23, "largest_move_of_a_slab_atom_Å": 0.15, "poses_and_their_eV_above_it_on_the_structures_mesh": [["Al to 4 Al and 1 Ti; O to 1 Al", 0.0], ["Al to 4 Al and 1 Ti; O to 1 Al", 0.02]], "structure_Å": "Al1 0.00 0.00 1.44; C2 -0.92 0.65 3.08; H3 -0.24 0.59 3.95; H4 -1.13 1.73 2.97; C5 -2.23 -0.10 3.38; H6 -2.95 0.00 2.55; H7 -2.73 0.28 4.29; H8 -2.06 -1.18 3.53; C9 2.78 -0.52 3.49; H10 3.45 -0.79 4.32; H11 3.39 -0.12 2.67; H12 2.10 0.27 3.85; C13 2.00 -1.74 3.03; H14 2.71 -2.51 2.67; C15 1.11 -2.35 4.10; H16 1.72 -2.70 4.95; H17 0.56 -3.22 3.70; H18 0.38 -1.62 4.48; O19 1.18 -1.40 1.87; Ti(s) -0.03 0.14 -1.27; Al(s) -1.41 -2.01 -0.07; Al(s) 1.35 2.27 0.00; Al(s) 1.42 -2.05 0.12; Al(s) -1.41 2.32 -0.06"}, "run_times": ["a search for a fragment's poses with the learned potential PET-MAD (103 atoms): 830 s on 16 vCPUs (Intel Xeon).", "relaxations with a learned potential, and not DFT (103 atoms): 37 s on one shared H100.", "rev-vdW-DF2 relaxation of a slab, 6 runs (84 to 103 atoms): 22 to 704 s each on 16 vCPUs (AMD EPYC, Intel Xeon).", "rev-vdW-DF2 single point on a slab, with a search for lower electronic states, 3 runs (84 to 103 atoms): 16 to 475 s each on 16 vCPUs (AMD EPYC, Intel Xeon).", "r²SCAN+rVV10 single point on a slab, with a search for lower electronic states, 2 runs (84 to 103 atoms): 87 to 167 s each on 16 vCPUs (AMD EPYC, Intel Xeon).", "optB88-vdW single point on a slab, with a search for lower electronic states, 2 runs (84 to 103 atoms): 23 to 64 s each on 16 vCPUs (AMD EPYC, Intel Xeon).", "RPBE single point on a slab, with a search for lower electronic states, 2 runs (84 to 103 atoms): 21 to 30 s each on 16 vCPUs (AMD EPYC).", "rev-vdW-DF2 force constants of an adsorbate by finite differences in the DFT code, 4 runs (103 atoms): 292 to 1,325 s each on 16 vCPUs (AMD EPYC, Intel Xeon)."]}